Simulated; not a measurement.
{"formula": "LaNi5In7", "space_group": "Imm2", "property": "Bader charges", "method": {"name": "r²SCAN, with Bader's analysis of the density", "program": "our DFT code", "known_error": "In our tests on over 100 crystals, our DFT code's and VASP's mean charges of an element differed by 0.01 e in the median, and by about 0.3 e at most, in perchlorates, where our DFT code's match a calculation with all the electrons."}, "notes": ["Sites are numbered by element in the order of the structure's list, and are given only where an element's atoms differ by 0.05 e or more.", "A Bader charge is not an oxidation state: in a salt it's usually smaller, and in an alloy it also counts how the atoms share the space.", "Our own script averages the atoms' charges, and gives any maximum of the density on a bond between two like atoms of a non-metal or metalloid to those atoms.", "Electrons between the atoms, as in an electride, count as an atom's unless the density has a maximum there."], "structure": {"cell": {"a": 5.401, "b": 9.339, "c": 9.27}, "sites": [["La", "2a", 0, 0, 0], ["Ni", "2b", 0, 0.5, 0.2731], ["Ni", "8e", 0.2429, 0.2523, 0.7538], ["In", "2a", 0, 0, 0.3483], ["In", "2a", 0, 0, 0.6697], ["In", "2b", 0, 0.5, 0.7351], ["In", "4d", 0, 0.2991, 0.4875], ["In", "4d", 0, 0.3417, 0.0265]], "relaxed_in": "r²SCAN", "starting_structure": "a calculated one from the Alexandria database"}, "values": {"mean_charges_e": {"La": 1.36, "Ni": -0.37, "In": 0.07}, "charges_of_unlike_sites_e": {"In1": 0.01, "In2": 0.12, "In3": 0.02, "In4": 0.05, "In5": 0.12}, "mean_basin_volumes_Å3": {"La": 21.6, "Ni": 14.9, "In": 19.7}}, "ground_state": {"method": "r²SCAN", "program": "our DFT code", "energy_above_hull_meV_per_atom": 109, "magnetic_order": "none"}, "run_times": {"this_property": ["Our DFT code, r²SCAN single point with Bader charges (13 atoms, 384 k-points): 46 s on 16 vCPUs (Intel Xeon)."]}}